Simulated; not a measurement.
{"formula": "MgNi2Cl6", "space_group": "C2/m", "property": "effective masses", "method": {"name": "r²SCAN+U+rVV10 without spin–orbit coupling or phonons, as the bare bands' conductivity masses, averaged over each edge's carriers at 300 K", "program": "The DFT code and BoltzTraP2 26.3.1"}, "notes": ["A carrier's mass is the harmonic mean over directions.", "The distance to the next band is the least at one k-point, among the states within 0.1 eV of the edge.", "The moments are held in their order, which a real crystal may have lost at 300 K. Another order, even of nearly the same energy, can halve or double a heavy mass.", "Values are capped at 50 mₑ. A heavier mass is only rough, and the interpolation's noise can make it far too light.", "These masses can depend strongly on the U, and with the same U two codes differed by a quarter in one of our tests. Real carriers in such a crystal may hop as small polarons, which are left out.", "The remaining notes are on the crystal's structure and ground state.", "In our tests on five chlorides and bromides, the gap in r²SCAN with a U was up to 1.5 eV too narrow.", "r²SCAN+U+rVV10 can choose the wrong magnetic order, or give one to a crystal that really has none."], "caution": "Some of these results are doubtful; see the notes after them.", "values": {"electron_mass_mₑ": 6.8, "electron_masses_by_direction_mₑ": {"along b": 2.5, "along c": 22, "normal to the bc plane": "over 50"}, "electron_mass_within_layers_mₑ": 4.8, "electron_density_of_states_mass_mₑ": 16, "effective_density_of_conduction_states_at_300_K_per_cm3": 1.7e+21, "distance_to_the_next_conduction_band_of_its_spin_eV": 0.0, "hole_mass_mₑ": 1.9, "hole_masses_by_direction_mₑ": {"along b": 0.63, "at 5° from the normal to the ab plane": "over 50", "at 5° from a": "over 50"}, "hole_mass_within_layers_mₑ": 1.2, "hole_density_of_states_mass_mₑ": 5.4, "effective_density_of_valence_states_at_300_K_per_cm3": 3.1e+20, "distance_to_the_next_valence_band_of_its_spin_eV": 0.03}, "structure": {"cell": {"a": 13.072, "b": 3.516, "c": 8.408, "beta": 105.88}, "sites": [["Mg", "2a", 0, 0, 0], ["Ni", "4i", 0.3325, 0, 0.6643], ["Cl", "4i", 0.0366, 0, 0.3065], ["Cl", "4i", 0.2983, 0, 0.3688], ["Cl", "4i", 0.3624, 0, 0.9609]], "relaxed_in": "r²SCAN+U+rVV10 (U = 2.4 eV on Ni)", "starting_structure": "a calculated one from the Alexandria database"}, "ground_state": {"method": "r²SCAN+U+rVV10", "program": "dft", "energy_above_hull_meV_per_atom": 6, "magnetic_order": "antiferromagnetic"}, "notes_on_the_results": {"notes": ["Electrons: 2.54 mₑ along b, 22.4 along c and 200 normal to the bc plane, with a harmonic mean of 6.77. Within the layers the mass runs from 2.54 mₑ along b to 39.7 at 25° from [101], with a harmonic mean of 4.78. Their density-of-states mass, with all bands and valleys, is 16.3 mₑ. At the edge's own wavevector, the next band of its spin lies 0.03 eV higher. Among the states within 0.1 eV of the edge, that vertical distance falls to zero.", "Holes: 0.63 mₑ along b, 57 at 5° from the normal to the ab plane and 150 at 5° from a, with a harmonic mean of 1.86. Within the layers the mass runs from 0.63 mₑ along b to 70 at 25° from [101], with a harmonic mean of 1.25. Their density-of-states mass, with all bands and valleys, is 5.39 mₑ. At the edge's own wavevector, the next band of its spin lies 0.09 eV lower. Among the states within 0.1 eV of the edge, that vertical distance falls to about 0.03 eV.", "The magnetic cell is twice as large as the crystal's primitive cell. That folds the bands, so the next band can be the same one, brought from another wavevector."], "on_the_method": {"known_error": "We have no test on magnets or on bands as narrow as its electrons', whose masses depend strongly on the functional and the U, and whose real carriers often hop as small polarons."}}, "run_times": {"this_property": ["r²SCAN+U+rVV10 single point with band energies, 6 runs (18 atoms, 120 k-points, spin-polarised): from 25 s (bands at 2 k-points) to 91 s (bands at 320 k-points) on 16 vCPUs (Intel Xeon), summing to 7.1 min.", "BoltzTraP2, band interpolation and Boltzmann transport (18 atoms, 18 bands, 541 irreducible k-points): 8 s on 4 vCPUs (AMD EPYC).", "Together these used 1.9 vCPU-hours."]}}